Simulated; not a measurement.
{"formula": "NaAgTiCl6", "space_group": "P312", "property": "spin–orbit splittings at the band edges", "method": {"name": "r²SCAN with spin–orbit coupling", "program": "dft", "known_error": "In our tests on 11 semiconductors with no atom heavier than tellurium, r²SCAN's split-off energies were typically 5% under the measured ones (in Carrier and Wei, arXiv:cond-mat/0403409), while its gaps are usually too narrow, and its spin splittings have had only one test against measurement (Sakano et al., arXiv:1205.3005)."}, "notes": ["The bands, and so the gap, were made self-consistent with spin–orbit coupling, with no atom moved.", "Coordinates of k are in the reciprocal axes of the conventional cell.", "The remaining notes are on the crystal's structure and ground state.", "r²SCAN+rVV10 puts Cu's and Ag's filled d levels too high, so such a compound's gap is typically 1 to 2 eV too narrow, and can close."], "caution": "Some of these results are doubtful; see the notes after them.", "structure": {"cell": {"a": 6.545, "c": 5.843}, "sites": [["Na", "1a", 0, 0, 0], ["Ag", "1d", "1/3", "2/3", 0.5], ["Ti", "1f", "2/3", "1/3", 0.5], ["Cl", "6l", 0.3744, 0.0401, 0.7344]], "relaxed_in": "r²SCAN+rVV10", "starting_structure": "a calculated one from the Alexandria database"}, "values": {"r²SCAN_gap_without_the_coupling_eV": 1.22, "r²SCAN_gap_with_the_coupling_eV": 1.18, "valence_top_at": "near k = (0, 0, 0.42)", "conduction_bottom_at": "L", "valence_spin_splitting_meV": 42, "valence_spin_splitting_coefficient_α_eV_Å": 0.36, "conduction_spin_splitting_meV": 0, "conduction_spin_splitting_coefficient_α_eV_Å": "under 0.05"}, "ground_state": {"method": "r²SCAN+rVV10", "program": "dft", "energy_above_hull_meV_per_atom": 31, "magnetic_order": "none"}, "notes_on_the_results": {"notes": ["r²SCAN's gap with the coupling, 1.18 eV, is well under HSE06's with spin–orbit coupling, 2.26, which can make the spin splittings many times too large.", "Without the coupling, neither edge is a threefold level that lies clear of the other bands, so no split-off energy is given.", "Spins at the valence edge: the band's two branches lie 42 meV apart. The edge lies 0.090 Å⁻¹ from A, where time reversal makes them meet, and 15 meV higher than the band there. Near A they part by 2αk, with a linear coefficient α of 0.36 eV Å along [0 0 1] and next to nothing across it. The spins keep mostly to one axis, along [0 0 1]. Their component along it makes up 100% of their squared length, with each direction of k weighted by its splitting squared. Rashba's pattern makes up 0% of the spins' squared length, with the same weights.", "Spins at the conduction edge: the band's two branches lie within 1 meV of each other. Near L they have no splitting that is linear in k, or one with a coefficient under 0.05 eV Å. The fit gives about 0.016, which is too small to be resolved here."]}, "run_times": {"this_property": ["r²SCAN single point, 2 runs (9 atoms): 8 s (4×4×4 k-mesh) and 23 s (252 k-points) on 4 vCPUs (Intel Xeon).", "r²SCAN single point with band energies, 3 runs (9 atoms, 4×4×4 k-mesh): from 9 s (bands at 21 k-points) to 32 s (bands at 76 k-points) on 4 vCPUs, summing to 63 s.", "r²SCAN+SOC single point with band energies (9 atoms, 4×4×4 k-mesh, with a search for the band edges over many further k-points): 27 s on 16 vCPUs (Intel Xeon).", "Together these used 13 vCPU-minutes."]}}